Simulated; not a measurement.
{"formula": "Gd3Y13O24", "space_group": "P1", "property": "band gap and magnetic moments under pressure", "method": {"name": "r²SCAN, from cells of slightly less and more volume with the shape and atoms relaxed, at 0 K", "program": "dft", "known_error": "In our tests of r²SCAN on nine mostly stiff crystals without moments, the gap's dE/d ln V was on average 1.0 eV from the measured one and its dE/dP 7 meV per GPa, though a soft crystal's error per GPa can be many times that, and those tests say nothing of a magnet's slopes."}, "notes": ["The remaining notes are on the crystal's structure and ground state.", "The gap in r²SCAN is typically 20 to 30% too narrow, by our tests.", "r²SCAN can choose the wrong magnetic order, or give one to a crystal that really has none."], "caution": "The crystal's structure or ground state is in some doubt; see the notes after the results.", "values": {"gap_slope_with_pressure_meV_per_GPa": 18.3, "gap_slope_with_log_volume_eV": -2.71, "least_direct_gap_slope_with_log_volume_eV": -3.07, "log_moment_slope_with_log_volume": 0.02, "hydrostatic_bulk_modulus_GPa": 147}, "structure": {"cell": {"a": 9.208, "b": 9.224, "c": 9.224, "alpha": 109.5, "beta": 109.43, "gamma": 109.44}, "sites": [["Gd", "1a", 0, 0, 0], ["Gd", "1a", 0.0318, 0.2173, 0.7483], ["Gd", "1a", 0.8128, 0.5308, 0.781], ["Y", "1a", 0.0321, 0.7165, 0.2502], ["Y", "1a", 0.0654, 0.5007, 0.5638], ["Y", "1a", 0.2506, 0.4686, 0.2832], ["Y", "1a", 0.2818, 0.2492, 0.5306], ["Y", "1a", 0.283, 0.7504, 0.032], ["Y", "1a", 0.3153, 0.0322, 0.7806], ["Y", "1a", 0.4981, 0.998, 0.4976], ["Y", "1a", 0.5309, 0.7827, 0.8137], ["Y", "1a", 0.532, 0.2816, 0.3131], ["Y", "1a", 0.564, 0.4995, 0.0642], ["Y", "1a", 0.7483, 0.966, 0.2804], ["Y", "1a", 0.7813, 0.25, 0.0333], ["Y", "1a", 0.781, 0.7483, 0.5294], ["O", "1a", 0.0104, 0.218, 0.4856], ["O", "1a", 0.0111, 0.4893, 0.303], ["O", "1a", 0.0216, 0.2639, 0.0031], ["O", "1a", 0.0462, 0.4827, 0.8028], ["O", "1a", 0.0523, 0.9752, 0.7678], ["O", "1a", 0.0555, 0.7918, 0.046], ["O", "1a", 0.239, 0.9784, 0.4994], ["O", "1a", 0.2533, 0.2109, 0.2636], ["O", "1a", 0.2722, 0.7823, 0.7928], ["O", "1a", 0.2931, 0.7178, 0.2705], ["O", "1a", 0.316, 0.2917, 0.8008], ["O", "1a", 0.3244, 0.5205, 0.5638], ["O", "1a", 0.51, 0.7068, 0.0203], ["O", "1a", 0.5111, 0.5209, 0.2916], ["O", "1a", 0.5206, 0.0198, 0.2592], ["O", "1a", 0.5413, 0.2381, 0.0624], ["O", "1a", 0.5499, 0.2773, 0.5705], ["O", "1a", 0.5543, 0.0116, 0.7608], ["O", "1a", 0.7369, 0.7383, 0.7567], ["O", "1a", 0.7476, 0.9854, 0.5387], ["O", "1a", 0.7709, 0.4772, 0.9921], ["O", "1a", 0.7889, 0.0208, 0.0728], ["O", "1a", 0.8126, 0.5091, 0.5171], ["O", "1a", 0.8237, 0.7601, 0.3023]], "relaxed_in": "r²SCAN", "starting_structure": "a calculated one from the Materials Project"}, "ground_state": {"method": "r²SCAN", "program": "dft", "energy_above_hull_meV_per_atom": 1, "band_gap_eV": 4.41, "magnetic_order": "ferrimagnetic", "kind_of_order_is_decided_in_this_method": false}, "notes_on_the_results": {"notes": ["With 2% less and more volume (steps of 0.02 in ln V), and the shape and atoms relaxed, in the same magnetic order, the pressure changes by +3.08 and −2.82 GPa, which is a bulk modulus of 147 GPa. Each 1% of volume changes a by 0.33%, b by 0.33% and c by 0.33%, and the angles too.", "The r²SCAN gap changes by +53 meV when squeezed and by −56 meV when stretched, so dE/d ln V is −2.71 eV and dE/dP is 18.3 meV per GPa.", "The least direct gap changes by +60 meV when squeezed and by −62 meV when stretched, so its dE/d ln V is −3.07 eV and its dE/dP is 20.8 meV per GPa.", "The integral of the spin density's size, which is 0.53 μB per atom, changes by −0.04% when squeezed and by +0.04% when stretched, so d ln m/d ln V is 0.02. The net moment doesn't change.", "The remaining notes are on the crystal's structure and ground state.", "The magnetic order is undecided, since the lowest states are too close to rank with confidence."]}, "run_times": {"this_property": ["r²SCAN relaxation in a fixed cell, 9 runs (40 atoms, 4×4×4 k-mesh, spin-polarised): from 2.9 min (2 steps) to 5.6 min (4 steps) on 16 vCPUs (AMD EPYC), summing to 40 min.", "r²SCAN single point with band energies, 3 runs (40 atoms, 4×4×4 k-mesh, bands at 53 k-points, spin-polarised): 2.2 to 2.6 min each on 16 vCPUs (AMD EPYC), summing to 7.3 min.", "Together these used 13 vCPU-hours."]}}